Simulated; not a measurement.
{"formula": "SrCo2Zn9", "space_group": "I4_1/amd", "property": "relaxed structure and formation energy", "method": {"name": "r²SCAN", "program": "dft", "known_error": "On magnetic metals in our tests, it missed measured formation enthalpies by 0.08 eV per atom and volumes by 2% on average. Its competing phases and elements may have used any of our builds. Put on one zero, their energies agreed within 0.13 meV per atom in nine of ten, but about one magnetic run in fifty ended in another state."}, "notes": ["A learned potential took the relaxation's first steps, and DFT finished it. No distortion of lower symmetry was looked for, except any that an order of spins or orbitals brings, so the crystal may be unstable against one.", "The hull is built from a list of measured and predicted phases of these elements, in the same method. Most of those were relaxed by a learned potential and then loosely by DFT, which in a few left the potential's cell as it was.", "In our tests the cohesive energies of 22 transition metals missed by 0.4 eV per atom on average, and a compound carries its elements' errors in proportion.", "The states at the Fermi level are averaged over about 0.1 eV.", "A label such as Zn1 counts that element's sites, in the structure's order.", "Our list of phases has no other structure of this formula, so none was compared.", "r²SCAN puts the magnetic metals Cr, Fe and Co too low in energy beside many of their compounds, so one that has been made can seem unstable, most of all where that element is among its competing phases. In our tests, the formation energies of CoSb, Co₂P, Zr₂Co, HfCo₂, FeGe, FeSi and Cr₃Si lay about 0.1 to 0.2 eV per atom above measured ones, but those of Pt's alloys with Cr or Fe (CrPt₃, FePt, FePt₃ and Fe₃Pt) lay about as far below.", "r²SCAN can give a metal moments that are too large, or that the real one lacks, and can choose the wrong order."], "values": {"formation_energy_eV_per_atom": -0.127, "energy_above_hull_meV_per_atom": 65, "cohesive_energy_eV_per_atom": 2.17, "band_gap_eV": 0.0, "states_at_fermi_level_per_eV_per_atom": 0.44, "unenhanced_sommerfeld_coefficient_mJ_per_K2_per_mol_of_atoms": 1.04, "density_g_per_cm3": 7.13, "volume_Å3_per_atom": 15.4, "magnetic_order": "antiferromagnetic", "kind_of_order_is_decided_in_this_method": true, "net_moment_μB_per_formula_unit": 0.0, "dimensions_of_bonding": 3, "is_polar": false, "nearest_neighbours_Å": {"Co–Zn": 2.48, "Sr–Zn": 3.31}, "neighbours": {"Sr": "18 Zn (8 at 3.31, 8 at 3.36 and 2 at 3.38 Å) and 4 Co at 3.64 Å", "Co": "10 Zn (4 at 2.48, 4 at 2.56 and 2 at 2.75 Å) and 2 Sr at 3.64 Å", "Zn1": "4 Co at 2.75 Å, 8 Zn at 2.80 Å and 2 Sr at 3.38 Å", "Zn2": "2 Co at 2.48 and 2.56 Å, 8 Zn at 2.57 to 2.80 Å and 2 Sr at 3.31 and 3.36 Å"}, "lowest_mixture_of_other_formulas": [{"formula": "Sr4Zn51", "space_group": "R-3", "share_of_atoms": 0.591, "formation_energy_eV_per_atom": -0.219, "structure_is_from": "the Materials Project"}, {"formula": "SrZn5", "space_group": "Pnma", "share_of_atoms": 0.242, "formation_energy_eV_per_atom": -0.26, "structure_is_from": "the Materials Project"}, {"formula": "Co", "share_of_atoms": 0.167}], "energy_above_that_mixture_meV_per_atom": 65}, "structure": {"origin_choice": 2, "cell": {"a": 10.456, "c": 6.761}, "sites": [["Sr", "4a", 0, 0.75, 0.125], ["Co", "8d", 0, 0, 0.5], ["Zn", "4b", 0, 0.25, 0.375], ["Zn", "32i", 0.123, 0.0435, 0.1934]], "relaxed_in": "r²SCAN", "before_relaxation": {"source": "a calculated one from the Alexandria database", "space_group": "I4_1/amd", "origin_choice": 2, "cell": {"a": 10.482, "c": 6.899}, "sites": [["Sr", "4a", 0, 0.75, 0.125], ["Co", "8d", 0, 0, 0.5], ["Zn", "4b", 0, 0.25, 0.375], ["Zn", "32i", 0.1226, 0.0451, 0.1946]]}}, "notes_on_the_results": {"notes": ["The formation energy is relative to fcc Sr (ferromagnetic in r²SCAN, unlike the real metal; the moments lower that metal by about 8 meV per Sr atom), ferromagnetic fcc Co (lower in r²SCAN than its usual form) and hcp Zn."]}, "run_times": {"relaxation_and_ground_state": ["The learned potential PET-OMat, first guess at the structure, which DFT may not use (24 atoms): 8 s on 4 vCPUs (AMD EPYC).", "r²SCAN single point, 2 runs (24 atoms): 27 s (96 k-points, light settings) and 64 s (32 k-points, spin-polarised) on 4 vCPUs (Intel Xeon).", "r²SCAN single point, 13 runs (spin-polarised): from 18 s (24 atoms, 96 k-points, light settings) to 3.4 min (48 atoms, 108 k-points, light settings) on 16 vCPUs (Intel Xeon), summing to 19 min.", "r²SCAN relaxation, 2 runs (24 atoms, 108 k-points, spin-polarised): 41 s (5 steps) and 70 s (4 steps) on 16 vCPUs (Intel Xeon).", "r²SCAN single point with band energies (24 atoms, 256 k-points, bands at 133 k-points, spin-polarised): 3.4 min on 16 vCPUs (Intel Xeon).", "Together these used 6.5 vCPU-hours."]}}